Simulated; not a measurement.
{"formula": "BaMg5As4", "space_group": "P-3m1", "property": "point defect", "of": {"defect": "interstitial Ba"}, "method": {"name": "HSE06 supercell at one k-point, with the atoms held where r²SCAN left them after a search in PBEsol, and corrected for its size", "program": "VASP 6.6.1, with our DFT code for the band gap and the permittivities, and pydefect 0.10.1 for the correction"}, "notes": ["Charges from +2 to 0 were calculated, in a supercell of 70 atoms whose images lie 11.6 Å apart. There, at one mean-value k-point, away from Γ, VASP relaxed seven defect structures with PBEsol, and then, with r²SCAN, the best at each charge that the defect held. A relaxation stops, often at its first step in the second functional, once it is predicted to gain under 4 meV more in the first or 8 meV in the second, and that gain is counted. One that runs out of steps may have up to 50 meV left. The size correction (after Kumagai and Oba) uses a static permittivity of 19.5 to 19.7 by axis.", "Only its likeliest places were calculated, so a lower one may have been missed. Only the nearest neighbours are listed, so longer bonds may be left out.", "A shallow level's depth isn't the hybrid's own, since the model takes its mass and permittivity from the study in r²SCAN.", "The remaining notes are on the crystal's structure and ground state.", "The gap in r²SCAN is typically 20 to 30% too narrow, by our tests."], "caution": "Some of these results are doubtful; see the notes after them.", "values": {"host_band_gap_eV": 1.38, "stable_charges": [2, 1, 0], "further_charges_may_be_stable": true, "transition_levels": [{"charges": "+2/+1", "above_valence_band_eV": 1.32, "below_conduction_band_eV": 0.06, "kind": "shallow donor"}, {"charges": "+1/0", "above_valence_band_eV": 1.37, "below_conduction_band_eV": 0.02, "kind": "shallow donor"}]}, "structure": {"cell": {"a": 4.373, "c": 14.499}, "sites": [["Ba", "1a", 0, 0, 0], ["Mg", "1b", 0, 0, 0.5], ["Mg", "2d", "1/3", "2/3", 0.2051], ["Mg", "2d", "1/3", "2/3", 0.6627], ["As", "2d", "1/3", "2/3", 0.3931], ["As", "2d", "1/3", "2/3", 0.8507]], "relaxed_in": "r²SCAN", "starting_structure": "a calculated one, made by putting other elements into a structure from the Materials Project or the Crystallography Open Database and relaxing it with the learned potential PET-OMat"}, "ground_state": {"method": "r²SCAN", "program": "our DFT code", "energy_above_hull_meV_per_atom": 27, "magnetic_order": "none"}, "notes_on_the_results": {"notes": ["VASP then ran HSE06 on two of the defect's structures and on the perfect cell, with the atoms held. Those are the states that were stable in r²SCAN or might become so, and the hybrid hasn't tested any other charge. The valence-band top is the perfect cell's highest level, moved by r²SCAN's step from its k-point to the true top, and the gap of 1.4 eV is HSE06's by our DFT code.", "As the Fermi level rises through the gap, the defect's charge goes from +2 to +1, then 0. (+2/+1) is shallow: no deeper state of its electron was found, and a hydrogen-like model with a calculated band mass of 0.44 free-electron masses binds it by roughly 0.063 eV. (+1/0) is shallow: no deeper state of its electron was found, and a hydrogen-like model with a calculated band mass of 0.44 free-electron masses binds it by roughly 0.016 eV. No negative state was found to be stable in the gap.", "Counting from the valence-band top, the study from r²SCAN's energies, in the same gap, has (+2/+1) shallow, about 0.063 eV from the conduction-band bottom by a hydrogen-like model; (+1/0) shallow, about 0.016 eV from the conduction-band bottom by a hydrogen-like model.", "At a charge of +2, it has 7 Mg at 2.95 to 3.67 Å, 6 As at 3.05 to 3.26 Å and 1 Ba at 4.06 Å, and one Mg atom has moved 1.3 Å away from it.", "In HSE06 some of the charge is in a band at a charge of +1, so that state is left out.", "No run was made at a negative charge, since the search stops where PBEsol shows no level of the defect's own for more electrons, so such a state isn't ruled out.", "These further numbers aren't settled. A state at a charge of +1 isn't counted, since some of the charge is in a band. If it is counted, then by HSE06's own states, at +2 and +1, (+2/+1) lies 0.20 eV below the conduction-band bottom. The energy of so spread an electron depends on the cell. At its one k-point, the perfect crystal's lowest empty level lies 0.17 eV above the conduction-band bottom, and the electron gains up to 0.08 eV by exchange with itself."], "on_the_method": {"known_error": "This sort of defect wasn't checked systematically, but donors' levels deeper than 0.1 eV were 0.3 eV from measured ones on average, and anion vacancies' 0.5 eV."}}, "run_times": {"this_property": ["Our DFT code, r²SCAN single point (10 atoms, 54 k-points): 6 s on 4 vCPUs (AMD EPYC).", "Our DFT code, HSE06 single point with band energies (10 atoms, 72 k-points, bands at 1 k-point): 47 s on 16 vCPUs (AMD EPYC).", "Our DFT code, r²SCAN single point with band energies (10 atoms, 98 k-points, bands at 4 k-points): 7 s on 4 vCPUs (AMD EPYC).", "Our DFT code, r²SCAN DFPT Γ-point phonons, permittivity and Born charges with their ground state (10 atoms, 72 k-points, 300-point k-mesh for the density and further k-points of its own for the field's response): 47 s on 16 vCPUs (AMD EPYC).", "pydefect, finite-size charge corrections, 8 runs: 2 s each on 4 vCPUs, summing to 16 s.", "Its runs, timed or not, include those on the perfect crystal, and the semilocal search for the defect's structures."]}}